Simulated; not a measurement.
{"title": "CH₂ leaving (*Si)CH₃, on 4H-SiC(000-1), with one H on each top C atom (after 2 H₂)", "sort": "elimination of a divalent product", "process": "chemical etching, by neutral molecules or atoms in a vacuum, with no ions, light or solvent", "equation": "(*Si)CH₃ → *SiH + CH₂(g)", "notation": "A star marks an atom that is bound to the rest of the solid, a dot a dangling bond, and (g) one molecule or atom in the gas.", "surface": "4H-SiC(000-1), with one H on each top C atom. The surface had already been through (*Si)₃CH + H₂(g) → (*Si)₂CH₂ + *SiH. Then came (*Si)₂CH₂ + H₂(g) → (*Si)CH₃ + *SiH. Each earlier step gave the lowest such product that a search found, whatever its barrier. H124 also leans on Si83, at 1.8 Å, which the site's formula leaves out.", "series": [{"series": "A surface atom hands back one end group and leaves with two (the atom's end groups: H₃; the atom's bonds to the solid: 1; the earlier steps: 2 × H₂; the group that moves: H)", "what_changes": "the surface and its site", "here": "4H-SiC(000-1), with one H on each top C atom; site 1; (*Si)CH₃"}], "method": {"slab": "The slab was cut from the bulk crystal, with 4 bilayers and an H-capped back. The lowest bilayer and its H are held. For this record DFT relaxed all but the 36 held atoms of the slab's 124 (Si₄₈C₄₈H₂₈), in a periodic cell of 10.65 by 10.65 Å at 120° (0.98 nm²) that is 25 Å high. The cell's sides and the held atoms' places were set beforehand, with our DFT code, another plane-wave PAW code.", "dft": "Plane-wave PAW DFT in VASP 6.6.1, with a cutoff of 500 eV, the Γ point alone, Gaussian smearing of 0.01 eV and a dipole correction. Each gas is one molecule in a box, at the same cutoff. The PAW datasets are VASP's C_GW_new, H_GW and Si, whose projectors are applied in real space on slabs. Structures were converged on r²SCAN+rVV10's own forces, to 0.03 eV/Å unless a doubt says otherwise, by our optimiser, in which a learned potential only chooses the next point. Each energy is then a single point from a fresh start, with its total moment held at a whole number. Where a closed shell on a slab had orbitals that polarise easily, or a narrow gap, a start with opposed moments was tried too, and a triplet if that won, if the gap was narrow or, in r²SCAN+rVV10, if one atom had filled and empty levels close together. A molecule with a small gap was tried at other total moments. Other methods began from r²SCAN+rVV10's moments, and on a slab kept an open shell's total. The lowest state is given, and that search can miss a lower one. The values in HSE06-D3(BJ), rev-vdW-DF2 and RPBE are such single points on r²SCAN+rVV10's structures, and not those methods' own minima or saddles. RPBE has no dispersion term, so can put a state that dispersion binds, as it does a large adsorbed molecule, far too high. Short launches in RPBE start each run, seed its spins, and print the charges of r²SCAN+rVV10's orbitals, which they then hold still. Their energies and forces, of which VASP can warn, aren't used. HSE06's exact exchange is on VASP's coarser grid (PRECFOCK = Fast), which by an estimate puts about 1% of such cases off by 0.02 to 0.05 eV, or over 10% of a small value.", "search": "Paths were searched with the potential PET-MAD (PET-MAD-S 1.6, learned from r²SCAN without spin), with D3(BJ) added. From 3 choices of reacting atoms it relaxed 80 poses with the bonds half made, tried to climb from 16 of them to saddles, and drove the bonds from 10 other starts, and found 8 paths, repeats included. One of the lowest paths was then tried in DFT. A lower path, or another reaction altogether, may exist. Beside those counts, a second search from 39 new starts, with another learned potential, offered DFT no further path. The lowest product was also sought by a second search, from new starts.", "clusters": "A value “on a cluster” is the slab's in HSE06-D3(BJ), plus the named method's less HSE06-D3(BJ)'s on C4H16Si2, which is cut from each structure around the reacting atoms, with H on its 10 cut bonds. A gas is its own cluster. Those runs are PySCF's, all-electron and scalar-relativistic (X2C), with density fitting and no counterpoise correction. The functionals are in x2c-TZVPPall with added diffuse functions, and the VV10 and rVV10 terms are evaluated on densities that were converged without them. CCSD(T) is on restricted Hartree–Fock orbitals in x2c-TZVPPall, with a frozen core, and without the empty natural orbitals that MP2 and HSE06 hardly fill. MP2 adds those orbitals and the step to x2c-QZVPPall with diffuse functions, without extrapolating. Whatever the cluster leaves out, such as most of a molecule's binding by dispersion, stays the hybrid's. In six steps of deposition, ωB97M-V's values on a cluster lay a mean 0.07 eV (6%) from its values on the whole slab in our DFT code, mostly binding more, and 0.19 eV (25%) for one adsorption.", "zero_point_terms": "They are harmonic, from the vibrations of 11 atoms at and around the reacting bonds, with all the others held. DFT's are from central differences of 0.03 Å, which soften the turning of an X–H, so that a free H₂'s or HF's reads up to about 200i cm⁻¹. "}, "known_errors": ["Against seven measured activation energies of eliminations from silanes, halodisilanes and germanes in the gas, r²SCAN+rVV10 with zero-point terms was off by 0.18 eV on average (8%), and missed our mark on the changes between like reactions (0.28 eV off, or about 100% of their mean size). On those molecules ωB97M-V (7%) and CCSD(T) (5%) met our marks. Taking SiF₂, SiCl₂, GeCl₂ or GeBr₂ out of a whole dimer on a perfect (100) terrace needed about twice the energy that their measured desorption temperatures imply (2.1 eV or 93% more, for an assumed prefactor of 10¹⁴ per second), which missed our mark, so a real face probably loses them by another route. These checks, and any counts of repeated searches, are from calculations in our DFT code, another code. The quickest 26 of 28 steps that were searched afresh in both codes had the same sort of outcome, though in one a search found only a part of the path. Their r²SCAN+rVV10 barriers and other energies differed by a mean 0.018 eV (under 2%), and by at most 0.05 eV but for two reaction energies (0.13 and 0.28 eV), whose searches probably found different products. The other 2 weren't compared.", "In a random 44 steps with a whole barrier, a harder search from another seed moved that by a mean 0.04 eV (3%), and lowered no highest saddle by over 0.05 eV, but in two it found only a barrier 0.3 or 0.5 eV (5 or 48%) higher. Of eight with a partial or stray path, it lowered one by 1.05 eV (75% of those barriers' mean). Of 11 with no barrier, it gave a saddle in one. ", "Energies are electronic ones, extrapolated to no smearing, with no zero-point, thermal or entropy terms and no spin–orbit coupling. They hold for this slab and coverage, and the slab's size wasn't varied for this case.", "A surface that earlier steps prepared may not be in its lowest form. ", "An earlier step can leave the site far uphill, by up to 4 eV on diamond and SiC and about 1 eV on H-ended (110) faces of Si and Ge. The next step can relieve that strain, which may then be half or more of its reaction energy.", "The earlier steps leave the group in a pit, where its neighbours' new atoms can press on it, and its leaving relieves that strain. "], "doubts": ["Some of these results are doubtful; see the notes after them."], "reacting_bonds": {"mechanism_searched": "The reacting C atom hands H to the Si atom below it, and leaves.", "site_and_mechanism": "directly", "bonds_to_form": ["Si83–H123"], "bonds_to_break": ["C85–H123", "C85–Si83"]}, "outcome": "No saddle was found, and the barrier is unknown. A rough scan of the bonds' lengths rose 0.57 eV above both the path's start and the products apart.", "values": [{"quantity": "barrier", "definition": "No saddle was found, in r²SCAN+rVV10. The other methods didn't test that.", "eV": null}, {"quantity": "reaction energy", "definition": "The energy of the products apart less that of the surface before the step. It's negative where the step releases energy. The surface after was relaxed from this path's end, and may not be in its lowest form.", "eV": {"r²SCAN+rVV10": 4.41, "CCSD(T) on a cluster": null, "HSE06-D3(BJ)": 4.54, "rev-vdW-DF2": 4.61, "RPBE": 4.1, "ωB97M-V on a cluster": null}, "agreement": "The slab's 3 methods with dispersion agree on the sign, and span 0.20 eV, or 5% of r²SCAN+rVV10's value. RPBE, without dispersion, has the same sign as r²SCAN+rVV10.", "zero_point_term_to_add_eV": {"r²SCAN+rVV10": -0.3}}], "notes": ["A separate search over sites and conformers found no product of this equation alone that lies more than 0.05 eV below this path's.", "CCSD(T) on a cluster gave no energy for the leaving gas. A closed shell or a doublet on the cluster can't stand for the slab's spin.", "ωB97M-V on a cluster gave no energy for the leaving gas. A closed shell or a doublet on the cluster can't stand for the slab's spin."], "states": {"about": "All of these are r²SCAN+rVV10's, unless a key names another method. An atom's number is its place in the cell, and a bonded neighbour is any atom within about 1.3 times the sum of the covalent radii, which at a saddle can be a mere contact. Energies count from the surface before the step, with any arriving gas far away. Stiff vibrations are the harmonic ones above 1300 cm⁻¹, of the atoms around the reacting bonds alone. An atom's moment is that within its Voronoi cell. A slab's gap and edges are those of the whole thin slab at its k-points, surface states and underside included, so they aren't the material's own. Where a molecule has no bound empty level, its LUMO is a state of its box. The dipole is the whole cell's, and is positive where its positive end is on top. Bader's charges are from VASP's smooth valence density, in basins that critic2 found, and in tests lay up to 0.23 e from those of our DFT code (about 6% of Si's, and 10% of H's). ", "in_order": [{"state": "the surface before the step", "is": "a minimum", "energy_eV": 0.0, "lengths_Å": {"Si83–H123": 2.62, "C85–H123": 1.09, "C85–Si83": 1.96}, "stiff_vibrations_per_cm": [1439, 1453, 2226, 2978, 2985, 2999, 3058, 3098], "bonded_neighbours_Å": {"Si83": "H124 1.77, C95 1.86, C86 1.88, C85 1.96, C71 2.13", "C85": "H123 1.09, H109 1.10, H121 1.10, Si83 1.96", "H123": "C85 1.09"}, "bader_charges_e": {"Si83": 2.66, "C85": -0.53, "H123": -0.05}, "gap_eV": {"r²SCAN+rVV10": 2.88, "HSE06-D3(BJ)": 3.47}, "band_edges_from_the_vacuum_eV": {"r²SCAN+rVV10": {"highest_filled": -4.3, "lowest_empty": -1.42}, "HSE06-D3(BJ)": {"highest_filled": -4.69, "lowest_empty": -1.22}}, "dipole_e_Å": 1.01}, {"state": "the path's start", "is": "a minimum", "energy_eV": 0.0, "lengths_Å": {"Si83–H123": 2.49, "C85–H123": 1.1, "C85–Si83": 1.97}}, {"state": "the path's end", "is": "no minimum, but the point to which the atoms were dragged", "energy_eV": 4.89, "lengths_Å": {"Si83–H123": 1.6, "C85–H123": 2.58, "C85–Si83": 4.06}}, {"state": "the surface after the step", "is": "a minimum", "lengths_Å": {"Si83–H123": 1.5}, "stiff_vibrations_per_cm": [2029, 2320, 2989, 2996], "bonded_neighbours_Å": {"Si83": "H123 1.50, C95 1.85, C86 1.87, C71 1.99", "H123": "Si83 1.50"}, "bader_charges_e": {"Si83": 2.69, "H123": -0.65}, "gap_eV": {"r²SCAN+rVV10": 2.82, "HSE06-D3(BJ)": 3.41}, "band_edges_from_the_vacuum_eV": {"r²SCAN+rVV10": {"highest_filled": -4.24, "lowest_empty": -1.43}, "HSE06-D3(BJ)": {"highest_filled": -4.64, "lowest_empty": -1.22}}, "dipole_e_Å": 1.02}, {"state": "the leaving gas", "is": "a molecule of CH₂", "stiff_vibrations_per_cm": [3128, 3362], "bonded_neighbours_Å": {"C85": "H109 1.08, H121 1.08"}, "bader_charges_e": {"C85": -0.21}, "moments_muB": {"molecule": 2.0, "C85": 1.65, "H109": 0.17, "H121": 0.17}, "homo_lumo_gap_eV": {"r²SCAN+rVV10": 3.82, "HSE06-D3(BJ)": 4.45}}]}, "structures": {"about": "Positions in Å of the reacting groups and the atoms that hold them, with the vacuum along +z. The minima and saddles are r²SCAN+rVV10's. The slab is periodic in its plane, so two bonded atoms may be printed a cell apart.", "the path's start": "C71 -3.53 6.13 13.31; Si83 -3.60 6.19 15.44; C85 -3.19 5.55 17.25; C86 -2.64 7.78 15.67; C95 -5.45 6.18 15.68; H109 -2.13 5.61 17.52; H121 -3.55 4.53 17.46; H123 -3.73 6.23 17.92; H124 -3.50 4.43 15.23", "the surface after the step": "C71 -3.54 6.14 13.27; Si83 -3.62 6.26 15.26; C86 -2.64 7.80 15.64; C95 -5.42 6.20 15.65; H123 -3.14 5.54 16.48; H124 -3.23 4.38 15.15"}, "notes_on_the_results": {"doubts": ["It ends on a hexagonally stacked bilayer, which is one of this polytype's two sorts of terrace.", "The total spin changes between the path's start and the path's end. The crossing between the spin states wasn't calculated, and may lie higher or slow the step.", "The single point of the path's end, whose energy is the one used, lies 0.08 eV below the run that made its structure, so the two are probably in different electronic states."]}, "run_times": ["search for the lowest product with the learned potential PET-MAD and D3(BJ), 3 runs (122 to 124 atoms): 266 to 449 s each on 16 vCPUs (AMD EPYC).", "relaxations with the learned potential PET-MAD and D3(BJ) (124 atoms): 308 s on 8 vCPUs (AMD EPYC).", "search for the step's paths with the learned potential PET-MAD and D3(BJ) (124 atoms): 2,368 s on 16 vCPUs (AMD EPYC).", "starts for a second search with the learned potential PET-MAD and D3(BJ) (124 atoms): 209 s on 8 vCPUs (Intel Xeon).", "searches for saddles and their ends with a learned potential, and not DFT (124 atoms): 73 s on one shared H100.", "first guesses at the step's saddles with the learned potential PET-MAD and D3(BJ) (124 atoms): 420 s on 16 vCPUs (AMD EPYC).", "relaxations with a learned potential, and not DFT (121 atoms): 14 s on one shared H100.", "checks of the proposed structures with the learned potential PET-MAD and D3(BJ) (124 atoms): 37 s on 8 vCPUs (AMD EPYC).", "single points of a molecule or a capped cluster in HSE06-D3(BJ), ωB97M-V, r²SCAN+rVV10, in a triple-zeta basis, in PySCF, 2 runs (19 to 22 atoms): 97 to 123 s each on 8 vCPUs (AMD EPYC).", "CCSD(T) of a molecule or a capped cluster in a triple-zeta basis, with MP2 in a quadruple-zeta one, in PySCF, 2 runs (19 to 22 atoms): 126 to 269 s each on 8 vCPUs (AMD EPYC)."]}